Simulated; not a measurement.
{"formula": "Cu3Zn3(AsO4)4", "space_group": "P2_1/c", "property": "effective masses", "method": {"name": "r²SCAN without spin–orbit coupling or phonons, as the bare bands' conductivity masses, averaged over each edge's carriers at 300 K", "program": "The DFT code and BoltzTraP2 26.3.1"}, "notes": ["A carrier's mass is the harmonic mean over directions.", "The distance to the next band is the least at one k-point, among the states within 0.1 eV of the edge.", "The moments are held in their order, which a real crystal may have lost at 300 K. Another order, even of nearly the same energy, can halve or double a heavy mass.", "Values are capped at 50 mₑ. A heavier mass is only rough, and the interpolation's noise can make it far too light.", "The remaining notes are on the crystal's structure and ground state.", "r²SCAN can choose the wrong magnetic order, or give one to a crystal that really has none."], "caution": "Some of these results are doubtful; see the notes after them.", "values": {"electron_mass_mₑ": "over 50", "electron_masses_by_direction_mₑ": {"along b": 37, "normal to the ab plane": 49, "along a": "over 50"}, "electron_density_of_states_mass_mₑ": 16, "effective_density_of_conduction_states_at_300_K_per_cm3": 1.7e+21, "distance_to_the_next_conduction_band_of_its_spin_eV": 0.0, "hole_mass_mₑ": 17, "hole_masses_by_direction_mₑ": {"along b": 9.0, "along a": 18, "normal to the ab plane": "over 50"}, "hole_density_of_states_mass_mₑ": 10, "effective_density_of_valence_states_at_300_K_per_cm3": 8.3e+20, "distance_to_the_next_valence_band_of_its_spin_eV": 0.0}, "structure": {"cell": {"a": 8.529, "b": 5.085, "c": 15.413, "beta": 111.08}, "sites": [["Cu", "2a", 0, 0, 0], ["Cu", "4e", 0.2918, 0.0053, 0.6222], ["Zn", "2d", 0.5, 0, 0.5], ["Zn", "4e", 0.199, 0.5487, 0.7158], ["As", "4e", 0.085, 0.4947, 0.8979], ["As", "4e", 0.4642, 0.5111, 0.3511], ["O", "4e", 0.0046, 0.7002, 0.3957], ["O", "4e", 0.0712, 0.7134, 0.0912], ["O", "4e", 0.1067, 0.0973, 0.3001], ["O", "4e", 0.2545, 0.0778, 0.4934], ["O", "4e", 0.3119, 0.591, 0.2455], ["O", "4e", 0.3467, 0.1129, 0.1543], ["O", "4e", 0.4057, 0.6802, 0.426], ["O", "4e", 0.4811, 0.1835, 0.3689]], "relaxed_in": "r²SCAN", "starting_structure": "a calculated one from the Materials Project"}, "ground_state": {"method": "r²SCAN", "program": "dft", "energy_above_hull_meV_per_atom": 27, "magnetic_order": "antiferromagnetic"}, "notes_on_the_results": {"notes": ["Electrons: 37.2 mₑ along b, 49.4 normal to the ab plane and 89 along a, with a harmonic mean of 51. Their density-of-states mass, with all bands and valleys, is 16.4 mₑ. At the edge's own wavevector, the next band of its spin lies 0.04 eV higher. Among the states within 0.1 eV of the edge, that vertical distance falls to zero.", "Holes: 9.01 mₑ along b, 18.4 along a and 130 normal to the ab plane, with a harmonic mean of 17.4. Their density-of-states mass, with all bands and valleys, is 10.3 mₑ. At the edge's own wavevector, the next band of its spin lies 0.02 eV lower. Among the states within 0.1 eV of the edge, that vertical distance falls to zero.", "The gap of these bands, 1.48 eV, is well under HSE06's, 3.89, but HSE06 can overstate the gaps of such compounds, so either may be the nearer.", "The magnetic cell is twice as large as the crystal's primitive cell. That folds the bands, so the next band can be the same one, brought from another wavevector.", "The remaining notes are on the crystal's structure and ground state.", "Without a U, the gap in r²SCAN of a compound with moments on an open d shell can be several times too narrow."], "on_the_method": {"known_error": "We have no test on magnets or on bands as narrow as its electrons' and holes', whose masses depend strongly on the functional, and whose real carriers often hop as small polarons."}}, "run_times": {"this_property": ["r²SCAN single point with band energies, 9 runs (104 atoms, 32 k-points, spin-polarised): from 96 s (bands at 1 k-point) to 17 min (bands at 108 k-points) on 16 vCPUs, summing to 87 min.", "BoltzTraP2, band interpolation and Boltzmann transport (104 atoms, 36 bands, 91 irreducible k-points): 4 s on 4 vCPUs (AMD EPYC).", "Together these used 23 vCPU-hours."]}}